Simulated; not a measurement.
{"formula": "V7W6", "space_group": "R-3m", "property": "Bader charges", "method": {"name": "r²SCAN, with Bader's analysis of the density", "program": "our DFT code", "known_error": "In our tests on over 100 crystals, our DFT code's and VASP's mean charges of an element differed by 0.01 e in the median, and by about 0.3 e at most, in perchlorates, where our DFT code's match a calculation with all the electrons."}, "notes": ["Sites are numbered by element in the order of the structure's list, and are given only where an element's atoms differ by 0.05 e or more.", "A Bader charge is not an oxidation state: in a salt it's usually smaller, and in an alloy it also counts how the atoms share the space.", "Our own script averages the atoms' charges, and gives any maximum of the density on a bond between two like atoms of a non-metal or metalloid to those atoms.", "Electrons between the atoms, as in an electride, count as an atom's unless the density has a maximum there.", "The values leave out spin–orbit coupling."], "structure": {"cell": {"a": 4.926, "c": 26.896}, "sites": [["V", "3a", 0, 0, 0], ["V", "18h", 0.1647, 0.8353, 0.7419], ["W", "6c", 0, 0, 0.1676], ["W", "6c", 0, 0, 0.3514], ["W", "6c", 0, 0, 0.4537]], "relaxed_in": "r²SCAN", "starting_structure": "a calculated one from the Open Quantum Materials Database"}, "values": {"mean_charges_e": {"V": 0.38, "W": -0.44}, "charges_of_unlike_sites_e": {"V1": 0.26, "V2": 0.4, "W1": -0.3, "W2": -0.47, "W3": -0.55}, "mean_basin_volumes_Å3": {"V": 11.0, "W": 18.6}}, "ground_state": {"method": "r²SCAN", "program": "our DFT code", "energy_above_hull_meV_per_atom": 98, "magnetic_order": "none"}, "run_times": {"this_property": ["Our DFT code, r²SCAN single point with Bader charges (13 atoms, 500 k-points): 1.9 min on 4 vCPUs (Intel Xeon)."]}}